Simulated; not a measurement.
{"formula": "C26H32Cl2MnN4O2", "space_group": "P-1", "property": "effective masses", "method": {"name": "r²SCAN+rVV10 without spin–orbit coupling or phonons, as the bare bands' conductivity masses, averaged over each edge's carriers at 300 K", "program": "The DFT code and BoltzTraP2 26.3.1"}, "notes": ["A carrier's mass is the harmonic mean over directions.", "The distance to the next band is the least at one k-point, among the states within 0.1 eV of the edge.", "A density-of-states mass is that of one band with both spins which would hold as many carriers.", "The moments are held in their order, which a real crystal may have lost at 300 K. Another order, even of nearly the same energy, can halve or double a heavy mass.", "Values are capped at 50 mₑ. A heavier mass is only rough, and the interpolation's noise can make it far too light.", "Coordinates of k are in the reciprocal axes of the conventional cell.", "The remaining notes are on the crystal's structure and ground state.", "Without a U, the gap in r²SCAN+rVV10 of a compound with moments on an open d shell can be several times too narrow.", "r²SCAN+rVV10 can choose the wrong magnetic order, or give one to a crystal that really has none."], "caution": "Some of these results are doubtful; see the notes after them.", "structure": {"cell": {"a": 5.495, "b": 9.369, "c": 12.37, "alpha": 105.2, "beta": 91.65, "gamma": 100.6}, "sites": [["N", "2i", 0.1463, 0.7885, 0.0037], ["N", "2i", 0.1829, 0.281, 0.3163], ["H", "2i", -0.0007, 0.2367, 0.3143], ["H", "2i", 0.0422, 0.1041, 0.4495], ["H", "2i", 0.0943, 0.783, 0.081], ["H", "2i", 0.0666, 0.8346, 0.3464], ["H", "2i", 0.0945, 0.6083, 0.46], ["H", "2i", 0.2071, 0.3885, 0.31], ["H", "2i", 0.2334, 0.3969, 0.7042], ["H", "2i", 0.268, 0.1764, 0.1922], ["H", "2i", 0.3355, 0.8148, 0.009], ["H", "2i", 0.304, 0.3799, 0.0118], ["H", "2i", 0.3046, 0.0742, 0.6063], ["H", "2i", 0.3387, 0.8591, 0.2761], ["H", "2i", 0.3905, 0.6469, 0.84], ["H", "2i", 0.3522, 0.5794, 0.6161], ["H", "2i", 0.447, 0.068, 0.1354], ["H", "2i", 0.4631, 0.628, 0.1496], ["Mn", "1a", 0, 0, 0], ["C", "2i", 0.0536, 0.6487, 0.9225], ["C", "2i", 0.1131, 0.4471, 0.765], ["C", "2i", 0.1266, 0.6326, 0.233], ["C", "2i", 0.2024, 0.5871, 0.841], ["C", "2i", 0.1881, 0.4284, 0.0754], ["C", "2i", 0.2326, 0.1658, 0.469], ["C", "2i", 0.2241, 0.7831, 0.3167], ["C", "2i", 0.2762, 0.5671, 0.1525], ["C", "2i", 0.2839, 0.6723, 0.4794], ["C", "2i", 0.327, 0.2647, 0.4066], ["C", "2i", 0.3792, 0.1498, 0.5569], ["C", "2i", 0.3783, 0.7687, 0.4149], ["C", "2i", 0.4276, 0.6561, 0.5678], ["O", "2i", 0.3161, 0.1192, 0.1182], ["Cl", "2i", 0.2588, 0.0409, 0.8401]], "relaxed_in": "r²SCAN+rVV10", "starting_structure": "a measured one from the Crystallography Open Database"}, "values": {"electron_mass_mₑ": 5.4, "electron_masses_by_direction_mₑ": {"at 3° from a": 2.3, "at 10° from c": 12, "at 9° from the normal to the ac plane": 27}, "electron_density_of_states_mass_mₑ": 5.4, "effective_density_of_conduction_states_at_300_K_per_cm3": 3.2e+20, "conduction_bottom_at": "zone-boundary point k = (0.5, −0.5, 0)", "distance_to_the_next_conduction_band_of_its_spin_eV": 0.0, "distance_to_the_conduction_bottom_of_the_other_spin_eV": 0.03, "hole_mass_mₑ": 4.4, "hole_masses_by_direction_mₑ": {"at 6° from b": 1.6, "at 4° from a": 20, "normal to the ab plane": "over 50"}, "hole_density_of_states_mass_mₑ": 4.0, "effective_density_of_valence_states_at_300_K_per_cm3": 2e+20, "valence_top_at": "zone-boundary point k = (0, 0.5, 0)", "distance_to_the_next_valence_band_of_its_spin_eV": 0.26, "distance_to_the_valence_top_of_the_other_spin_eV": 0.93}, "ground_state": {"method": "r²SCAN+rVV10", "program": "dft", "energy_above_hull_meV_per_atom": 123, "magnetic_order": "ferromagnetic", "kind_of_order_is_decided_in_this_method": false}, "notes_on_the_results": {"notes": ["Holes, whose edge lies at the zone-boundary point k = (0, 0.5, 0): 1.61 mₑ at 6° from b, 19.9 at 4° from a and 260 normal to the ab plane, with a harmonic mean of 4.45. Their density-of-states mass, that of one band with both spins which would hold as many carriers as all their valleys do, is 3.98 mₑ. At the edge's own wavevector, the next band of its spin lies 0.36 eV lower. Among the states within 0.1 eV of the edge, that vertical distance falls to about 0.26 eV. The other spin's edge lies about 0.93 eV lower.", "HSE06 puts the valence top at zone-boundary point k = (0, 0.5, −0.5), so the holes' masses may differ from these.", "The remaining notes are on the crystal's structure and ground state.", "Its volume ends 7% smaller than in the measured structure from which it began. The calculation leaves out thermal and zero-point expansion.", "The magnetic order is undecided, since the lowest states are too close to rank with confidence."], "on_the_method": {"known_error": "We have no test on magnets or on crystals of molecules or on bands as narrow as its electrons' and holes', whose masses depend strongly on the functional, and whose real carriers often hop as small polarons."}}, "run_times": {"this_property": ["r²SCAN+rVV10 single point with band energies, 5 runs (67 atoms, 96 k-points, spin-polarised): from 1.9 min (bands at 52 k-points) to 4.4 min (bands at 320 k-points) on 16 vCPUs (Intel Xeon), summing to 16 min.", "BoltzTraP2, band interpolation and Boltzmann transport (67 atoms, 14 bands, 405 irreducible k-points): 10 s on 4 vCPUs (Intel Xeon).", "Together these used 4.2 vCPU-hours."]}}